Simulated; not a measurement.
{"formula": "CaSO4", "space_group": "Pnma", "property": "band gap under pressure", "method": {"name": "r²SCAN, from cells of slightly less and more volume with the shape and atoms relaxed, at 0 K", "program": "dft", "known_error": "In our tests of r²SCAN on nine mostly stiff crystals without moments, the gap's dE/d ln V was on average 1.0 eV from the measured one and its dE/dP 7 meV per GPa, though a soft crystal's error per GPa can be many times that."}, "notes": ["The remaining notes are on the crystal's structure and ground state.", "The gap in r²SCAN is typically 20 to 30% too narrow, by our tests."], "caution": "Some of these results are doubtful; see the notes after them.", "structure": {"cell": {"a": 7.811, "b": 5.3, "c": 6.826}, "sites": [["Ca", "4c", 0.1924, 0.25, 0.1786], ["S", "4c", 0.0529, 0.25, 0.6772], ["O", "4c", 0.1991, 0.25, 0.54], ["O", "4c", 0.3884, 0.25, 0.9251], ["O", "8d", 0.0637, 0.0208, 0.8029]], "relaxed_in": "r²SCAN", "starting_structure": "a calculated one from the Materials Project"}, "values": {"gap_slope_with_pressure_meV_per_GPa": null, "gap_slope_with_log_volume_eV": null, "least_direct_gap_slope_with_log_volume_eV": -6.21, "hydrostatic_bulk_modulus_GPa": 51.0}, "measured": ["Measured on CaSO4 (anhydrite): bulk modulus 54.9 GPa (298 K, adiabatic, isotropic average).", "Measured on CaSO4 (anhydrite, Cmcm): bulk modulus 54 GPa."], "ground_state": {"method": "r²SCAN", "program": "dft", "energy_above_hull_meV_per_atom": 44, "band_gap_eV": 6.97, "magnetic_order": "none"}, "notes_on_the_results": {"notes": ["With 2% less and more volume (steps of 0.02 in ln V), and the shape and atoms relaxed, the pressure changes by +1.28 and −0.76 GPa, which is a bulk modulus of 51.0 GPa. Each 1% of volume changes a by −0.04%, b by 0.27% and c by 0.78%.", "The r²SCAN gap changes by +73 meV when squeezed and by −116 meV when stretched. Those make no single slope, as the top of the valence bands moves to another k-point when squeezed. The squeezed side alone gives a dE/d ln V of −3.66 eV and the stretched side −5.81, and neither counts as a result.", "The least direct gap changes by +118 meV when squeezed and by −130 meV when stretched, so its dE/d ln V is −6.21 eV and its dE/dP is 121.9 meV per GPa.", "A small strain leads to a lower energy, so the structure may be unstable, and these results are for it with its symmetry kept.", "The remaining notes are on the crystal's structure and ground state.", "The crystal lies 44 meV per atom above another structure of this formula, a measured one (COD 9017811) in space group Cmcm."]}, "run_times": {"this_property": ["r²SCAN relaxation in a fixed cell, 8 runs (24 atoms, 144 k-points): from 12 s (5 steps) to 28 s (4 steps) on 16 vCPUs, summing to 2.3 min.", "r²SCAN single point with band energies, 3 runs (24 atoms, 36 k-points): from 12 s (bands at 48 k-points) to 17 s (bands at 49 k-points) on 16 vCPUs (Intel Xeon), summing to 42 s.", "Together these used 49 vCPU-minutes."]}}